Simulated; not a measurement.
{"material": "amorphous Ca₅₀Si₅₀ oxynitride with 48% N", "family": "silicate glasses and oxynitrides", "design": {"base": "Si", "second": "Ca", "second_percent": 50, "third": null, "third_percent": 0, "fourth": null, "fourth_percent": 0, "nitrogen": 48}, "nominal_atomic_percent": {"Ca": 22.63, "N": 26.28, "O": 28.47, "Si": 22.63}, "method": "The learned potential PET-MAD-S 1.6 cooled 6 melts of about 99 atoms (starting temperature 3800 to 4200 K) at 83 to 91 K/ps, with its pressure corrected to DFT's, to 45% of their starting temperature, and then to 300 K in a few ps. r²SCAN+rVV10 then relaxed each glass's atoms and volume at 0 K. Springs kept the hot anions from pairing. So fast a quench leaves more disorder than a real glass has, and the composition may really crystallise or unmix. VASP then calculated the cells in r²SCAN+rVV10 at one k-point, without spin. A cell counts as relaxed if no force is over 0.15 eV/Å. A learned potential proposes how the ions follow a strain or a field, and directions in which it slides are pinned. That can leave one cell's modulus a fifth too high. The moduli are Voigt's averages, an upper bound. Neighbours are counted within 1.32 times the cation's usual distance to its three nearest anions, and their means are over the cations. The mean bond length averages each kind of bond's median. The formation energy is from the elements' crystals and molecules, whose runs had their own cutoff and k-meshes, with no correction. The electrons' responses are plain r²SCAN's. The spectrum is of independent electrons on a finer mesh, with the empty bands raised by HSE06's shift. Tauc's line is fitted where α is 30,000 to 200,000 per cm, and no gap is given where it ends well below the cells' lowest transitions. The index is at 633 nm, from ε∞ in a finite field, with that spectrum's dispersion.", "check_against_measurements": {"summary": "Against measurements on dense films and bulk glasses of oxides and oxynitrides, this method's mean error, and its root-mean-square error in a change, were: density 1% low and 5% (45 cases); Young's modulus 18% low and 21% (29 cases); index 1% high and 3% (34 cases); dielectric constant κ 3% low and 37% (76 cases); Tauc gap 13% low and 23% (31 cases, and 1 with no value). Over amorphous materials of all sorts, they were 1% high and 2% for 50 bond lengths, and 1% high and 13% for 53 coordination numbers. No formation energy or thermal conductivity was compared.", "properties": {"density": {"bar": "met", "least_change_taken_as_resolved": "12%"}, "Young's modulus": {"bar": "missed, with an error in a change of 21% (23% among films), against a bar of 11% and 64% for predicting no change", "least_change_taken_as_resolved": "26%"}, "refractive index": {"bar": "missed, with an error in a change of 4.1% among films, against a bar of 3.5% and 19% for predicting no change", "least_change_taken_as_resolved": "7%"}, "dielectric constant κ": {"bar": "missed, with an error in a change of 37% (45% among films), against a bar of 15% and 90% for predicting no change", "least_change_taken_as_resolved": "45%"}, "Tauc gap": {"bar": "missed, with an error in a change of 23%, against a bar of 9% and 39% for predicting no change", "least_change_taken_as_resolved": "26%"}, "mean bond length": {"bar": "missed, with an error in a change of 2.7% among films, against a bar of 2% and 22% for predicting no change", "least_change_taken_as_resolved": "4%"}, "mean coordination number": {"bar": "missed, with an error in a change of 13% (15% among films), against a bar of 10% and 69% for predicting no change", "least_change_taken_as_resolved": "17%"}}}, "density_g_per_cm3": {"mean": 2.993, "standard_error": 0.028, "cells": 6}, "youngs_modulus_gpa": {"mean": 107.478, "standard_error": 4.974, "cells": 6}, "refractive_index": {"mean": 1.879, "standard_error": 0.006, "cells": 4}, "static_dielectric_constant": {"mean": 11.778, "standard_error": 0.42, "cells": 4}, "tauc_gap_ev": {"mean": 4.546, "standard_error": 0.161, "cells": 4}, "mean_coordination": {"mean": 5.022, "standard_error": 0.046, "cells": 6}, "mean_bond_length_angstrom": {"mean": 2.145, "standard_error": 0.006, "cells": 6}, "formation_energy_ev_per_atom": {"mean": -2.284, "standard_error": 0.003, "cells": 6}, "reuss_lower_bound_on_youngs_modulus_gpa": 95.809, "neighbours": {"Ca": {"N": {"number": 2.607, "median_distance_angstrom": 2.518}, "O": {"number": 3.459, "median_distance_angstrom": 2.375}}, "N": {"Ca": {"number": 2.256, "median_distance_angstrom": 2.518}, "Si": {"number": 2.071, "median_distance_angstrom": 1.714}}, "O": {"Ca": {"number": 2.763, "median_distance_angstrom": 2.375}, "Si": {"number": 1.237, "median_distance_angstrom": 1.665}}, "Si": {"N": {"number": 2.41, "median_distance_angstrom": 1.714}, "O": {"number": 1.56, "median_distance_angstrom": 1.665}}}, "spectrum": {"note": "Near and below the gap it includes the defect states that so fast a quench leaves.", "photon_energy_ev": [3.5, 4.0, 4.5, 5.0, 5.5, 6.0, 6.5, 7.0, 7.5], "epsilon_2": [0.0, 0.007, 0.054, 0.17, 0.505, 1.013, 1.671, 2.303, 2.793]}, "notes_on_the_results": {"remarks": ["HSE06's highest filled and lowest empty levels at Γ, which may be a defect's, lie 3.61, 3.89, 4.21, 4.13 eV apart in the cells. It puts the six levels on each side of the gap 0.96 eV further apart, on average, than r²SCAN does.", "Tauc's line is fitted to the cells' mean r²SCAN spectrum of independent electrons, raised by that much, where α is 30,000 to 200,000 cm⁻¹. α first reaches 10,000 cm⁻¹ at 4.75 eV and 100,000 cm⁻¹ at 5.80 eV.", "The cells' own indices are 1.868, 1.877, 1.875, 1.894, and those cells' mean density is 2.972 g/cm³."]}, "run_times": ["melt and quench on the learned potential PET-MAD-S 1.6 (with VASP's single points, to correct its pressure), 6 runs (97 to 100 atoms): 4,120 to 7,475 s each on 4 vCPUs (AMD EPYC, Intel Xeon).", "r²SCAN+rVV10 relaxation in VASP, 6 runs (97 to 100 atoms): 238 to 3,129 s each on 16 vCPUs (AMD EPYC, Intel Xeon).", "r²SCAN response to a field in VASP, 4 runs (97 to 100 atoms): 691 to 1,598 s each on 16 vCPUs (AMD EPYC, Intel Xeon).", "r²SCAN+rVV10 force constants in VASP, 4 runs (97 to 100 atoms): 441 to 959 s each on 16 vCPUs (AMD EPYC).", "r²SCAN+rVV10 elastic constants in VASP, 6 runs (97 to 100 atoms): 579 to 1,078 s each on 16 vCPUs (AMD EPYC, Intel Xeon).", "HSE06 levels in VASP, 4 runs (97 to 100 atoms): 118 to 286 s each on 16 vCPUs (AMD EPYC).", "r²SCAN optical spectrum in VASP, 4 runs (97 to 100 atoms): 553 to 842 s each on 16 vCPUs (AMD EPYC, Intel Xeon)."]}